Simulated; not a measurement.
{"formula": "La2CePt3Sn3", "space_group": "Amm2", "property": "magnetic ground state among collinear orders", "method": {"name": "r²SCAN", "program": "dft", "known_error": "On compounds of Ce, Yb and the actinides in our tests, it told rightly whether a magnet has a net moment or is an antiferromagnet in 29 of 41, and gave moments to 30 of 43 that have no magnetic order. Its competing phases and elements may have used any of our builds. Put on one zero, their energies agreed within 0.13 meV per atom in nine of ten, but about one magnetic run in fifty ended in another state."}, "notes": ["The moments are spins alone, and a site's is that within a sphere whose radius is about 0.4 of its atom's shortest bond.", "The values with spin–orbit coupling rest on a further run, with no atom moved and the spins started along c. All the others leave it out. A small change in Ce's spin doesn't show that the coupling matters little.", "The polarisation is averaged over about 0.1 eV.", "r²SCAN leaves the 4f electron of trivalent Ce at the Fermi level, which can make an insulator a metal. A partly filled 4f shell has several states in r²SCAN, and a calculation can end in one that is up to 0.1 eV per atom above the lowest.", "r²SCAN can give a metal moments that are too large, or that the real one lacks, and can choose the wrong order.", "The moment on Ce is the spin alone, without the orbital moment, which opposes the spin and is usually larger."], "caution": "Some of these results are doubtful; see the notes after them.", "structure": {"cell": {"a": 4.184, "b": 13.285, "c": 7.676}, "sites": [["La", "4d", 0, 0.2074, 0], ["Ce", "2a", 0, 0, 0.3762], ["Pt", "2a", 0, 0, 0.7928], ["Pt", "4e", 0.5, 0.1645, 0.2941], ["Sn", "2b", 0.5, 0, 0.0422], ["Sn", "4e", 0.5, 0.1232, 0.6677]], "relaxed_in": "r²SCAN", "starting_structure": "a calculated one from the Open Quantum Materials Database"}, "values": {"magnetic_order": "ferromagnetic", "kind_of_order_is_decided_in_this_method": false, "net_moment_μB_per_formula_unit": 1.08, "magnetisation_T": 0.059, "site_moments_μB": {"Ce": 0.96}, "with_spin_orbit": {"sizes_of_spin_moments_μB": {"Ce": 0.98}, "net_spin_moment_μB_per_formula_unit": 1.13}, "without_it_on_the_same_k_points": {"sizes_of_spin_moments_μB": {"Ce": 0.97}, "net_spin_moment_μB_per_formula_unit": 1.17}, "list_of_orders": [{"order": "parallel spins", "energy_meV_per_magnetic_atom": 0}, {"order": "spins opposed in none of the Ce–Ce pairs at 4.18 Å and all at 7.67 Å", "energy_meV_per_magnetic_atom": 0.3}, {"order": "spins opposed in none of the Ce–Ce pairs at 4.18 Å and 1/4 at 7.67 Å", "energy_meV_per_magnetic_atom": 0.4}, {"order": "spins opposed in none of the Ce–Ce pairs at 4.18 Å and half at 7.67 Å", "energy_meV_per_magnetic_atom": 0.8}, {"order": "spins opposed in all of the Ce–Ce pairs at 4.18 Å and all at 7.67 Å", "energy_meV_per_magnetic_atom": 1.3}]}, "ground_state": {"method": "r²SCAN", "program": "dft", "energy_above_hull_meV_per_atom": 6}, "notes_on_the_results": {"notes": ["By their coarse meshes of k-points, the list's energies can be several meV off.", "The magnetic order is undecided, since the lowest states are too close to rank with confidence. One of them has opposed spins and no net moment, and the values are for another.", "This is the lowest state found from eight collinear starts. The list's distances and energies, per Ce, are from rougher runs with fewer k-points, on the structure relaxed from parallel spins. With the full k-points, and relaxed only where that promised a gain, the best other state lies 0.4 meV per Ce higher. The list leaves out further states, from +41 up."]}}